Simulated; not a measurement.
{"formula": "MgPt3Si", "space_group": "Cm", "property": "electric field gradients and quadrupole couplings", "method": {"name": "r²SCAN", "program": "dft", "known_error": "These runs use's own PAW data, which differ from the ground state's."}, "notes": ["The gradients are for atoms at rest. Vzz is the tensor's principal value of largest size. A coupling is the size of eQVzz/h, for the isotope's tabulated quadrupole moment Q (Stone, IAEA, INDC(NDS)-0833, 2021). A site's number counts its element's sites in the structure's order.", "Spin–orbit coupling is left out, which can move the gradients at and beside Pt. In our tests it moved some heavy elements' by next to nothing, and Bi's in Bi₂Se₃ by over half."], "caution": "Some of these results are doubtful; see the notes after them.", "structure": {"cell": {"a": 9.63, "b": 5.531, "c": 7.386, "beta": 122.22}, "sites": [["Mg", "2a", 0, 0, 0], ["Mg", "2a", 0.1435, 0, 0.6472], ["Pt", "2a", 0.4886, 0, 0.9996], ["Pt", "2a", 0.5625, 0, 0.4357], ["Pt", "4b", 0.2858, 0.2425, 0.0829], ["Pt", "4b", 0.3774, 0.2496, 0.6113], ["Si", "2a", 0.6212, 0, 0.7843], ["Si", "2a", 0.7489, 0, 0.3128]], "relaxed_in": "r²SCAN", "starting_structure": "a calculated one from the Alexandria database"}, "values": {"sites": {"Mg1": {"Vzz_1e21_V_per_m2": 1.72, "asymmetry": 0.28, "isotope": "25Mg", "quadrupole_coupling_size_MHz": 8.29, "highest_NQR_line_MHz": 2.45}, "Mg2": {"Vzz_1e21_V_per_m2": -1.96, "asymmetry": 0.72, "isotope": "25Mg", "quadrupole_coupling_size_MHz": 9.42, "highest_NQR_line_MHz": 2.61}, "Pt1": {"Vzz_1e21_V_per_m2": -11.1, "asymmetry": 0.49, "Vzz_axis": "at 79° to its shortest bond (to Si)"}, "Pt2": {"Vzz_1e21_V_per_m2": -11.3, "asymmetry": 0.91, "Vzz_axis": "at 40° to its shortest bond (to Si)"}, "Pt3": {"Vzz_1e21_V_per_m2": -20.5, "asymmetry": 0.67, "Vzz_axis": "at 44° to its shortest bond (to Si)"}, "Pt4": {"Vzz_1e21_V_per_m2": -21.8, "asymmetry": 0.33, "Vzz_axis": "at 34° to its shortest bond (to Si)"}, "Si1": {"Vzz_1e21_V_per_m2": -4.05, "asymmetry": 0.04}, "Si2": {"Vzz_1e21_V_per_m2": -3.55, "asymmetry": 0.09}}}, "ground_state": {"method": "r²SCAN", "program": "dft", "energy_above_hull_meV_per_atom": 87, "magnetic_order": "none"}, "notes_on_the_results": {"notes": ["By Löwdin's projections in the DFT code, Pt2's d orbitals hold 9.11 electrons, and dxy + dx²−y² − (dxz + dyz)/2 − dz² is +0.10, with z along the axis of Vzz; Pt3's d orbitals hold 9.10 electrons, and dxy + dx²−y² − (dxz + dyz)/2 − dz² is +0.16, with z along the axis of Vzz; Pt4's d orbitals hold 9.18 electrons, and dxy + dx²−y² − (dxz + dyz)/2 − dz² is +0.19, with z along the axis of Vzz. These counts move charge from anions to cations, so they compare only between sites with like neighbours, and to about 0.03 electron. A positive imbalance makes Vzz more positive, but uneven p orbitals, which aren't counted, often outweigh it.", "The gradient at Pt1, Pt2, Pt3 and Pt4 is what is left of large parts that cancel.", "At Mg1, Mg2, Si1 and Si2, a coarser mesh of k-points may change the gradient by up to a quarter, or by 0.04 × 10²¹ V/m² where it is small.", "We haven't compared a gradient at Pt1, Pt2, Pt3 and Pt4 with measurement, so the known error doesn't cover it.", "Where the asymmetry is near 1, Vzz's sign and axis say little."]}, "run_times": {"this_property": ["r²SCAN single point with electric field gradients (10 atoms, 2,475 k-points): 2.0 min on 16 vCPUs (Intel Xeon).", "r²SCAN single point with electric field gradients on a coarser k-mesh as a check (10 atoms, 1,176 k-points): 3.9 min on 4 vCPUs (Intel Xeon).", "r²SCAN single point (10 atoms, 567 k-points): 21 s on 16 vCPUs (AMD EPYC).", "Together these used 54 vCPU-minutes."]}}